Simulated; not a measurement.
{"formula": "ScPd2Al2", "space_group": "C2/m", "property": "orbital make-up of the electronic states", "method": {"name": "r²SCAN, with Löwdin's projections of the states", "program": "our DFT code", "known_error": "In our tests on 61 crystals, our DFT code and VASP agreed within 0.05 eV on a centre and 1 point on a share nine times in ten, but another choice of orbitals often changes a share by 10 to 60% of itself, and typically moves a centre by 0.1 eV, or by 0.3 for an early metal's d and 0.7 for a metal's p."}, "notes": ["Our DFT code projects the states on free atoms' orbitals, made orthogonal by Löwdin's method, and our own script averages over energy, so counts and shares are approximate.", "A shell's centre is the mean energy of the middle 80% of its filled states, over all its element's atoms, and its marks are the means around their 10% and 90% points. Its count includes its share of the bonds, so a formally empty shell has one too.", "Energies are from the Fermi level, and states are counted down to −12 eV, or −17 for Sc 3d and Al 3p. A shell may have gaps between its marks, so its centre is a mean and needn't be a level. Weight in a distant band can pull a mark far out, and the centre too.", "Densities of states are of both spins, and are converged to about 5%, except beside narrow peaks and in dips. Those at the Fermi level are averaged over about 0.1 eV, so beside a steep edge they take in its tail.", "The rest of the states lies in shells that aren't named, such as most elements' outer s, or in no orbital, as between the atoms. Most metals' empty p shells aren't projected on, so their neighbours' counts and shares take in part of that weight.", "The d shell of Sc is wide enough to take in part of the neighbours' states, so its weight in the filled states and at the Fermi level can be too high."], "structure": {"cell": {"a": 8.026, "b": 4.566, "c": 4.768, "beta": 105.87}, "sites": [["Sc", "2a", 0, 0, 0], ["Pd", "4i", 0.3769, 0, 0.2132], ["Al", "4i", 0.275, 0, 0.6656]], "relaxed_in": "r²SCAN", "starting_structure": "a calculated one from the Alexandria database"}, "values": {"filled_shells": {"Sc 3d": {"electrons_per_atom": 1.7, "centre_eV": -2.5, "lower_mark_eV": -5.7, "upper_mark_eV": -0.3}, "Pd 4d": {"electrons_per_atom": 9.3, "centre_eV": -3.96, "lower_mark_eV": -5.3, "upper_mark_eV": -2.5}, "Al 3p": {"electrons_per_atom": 2.3, "centre_eV": -3.32, "lower_mark_eV": -6.5, "upper_mark_eV": -0.7}}, "states_at_the_fermi_level_per_eV_per_atom": 0.35, "mean_states_per_eV_per_atom_in_ranges_from_the_fermi_level": {"−1.5 to 0 eV": 0.41, "−0.3 to 0 eV": 0.32, "0 to 0.3 eV": 0.39, "0 to 1.5 eV": 0.49}, "shares_at_the_fermi_level_percent": {"Al 3p": 35, "Sc 3d": 34, "Pd 4d": 19, "the rest": 12}, "states_at_the_fermi_level_per_eV_per_atom_of_its_element": {"Sc 3d": 0.59, "Pd 4d": 0.16, "Al 3p": 0.31}}, "ground_state": {"method": "r²SCAN", "program": "our DFT code", "energy_above_hull_meV_per_atom": 91, "magnetic_order": "none"}, "notes_on_the_results": {"notes": ["Within 1.5 eV of the Fermi level the density of states, per eV and atom and averaged over about 0.1 eV, is highest (0.66) at the upper end of that range. Within 1.5 eV of the Fermi level it is lowest (0.30) at −0.20 eV."]}, "run_times": {"this_property": ["Our DFT code, r²SCAN single point with density of states (5 atoms, 648 k-points, 4,046-point k-mesh for the density of states): 17 s on 16 vCPUs (AMD EPYC)."]}}